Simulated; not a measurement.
{"formula": "GdAgTe2", "space_group": "P-42_1m", "property": "magnetic ordering temperature, exchange couplings and magnons", "method": {"name": "r²SCAN+rVV10 fit to collinear orders' energies, with a classical Monte Carlo", "program": "The DFT code and UppASD 6.0.2", "known_error": "Our tests had too few crystals with such spins to give its error."}, "notes": ["These values belong to the calculated collinear order, which may well not be the real one, and another order would have others.", "The couplings are from the energies of collinear orders, with the relaxed crystal held. 22 runs were made, in cells of up to 32 atoms. The k-meshes have 15 to 48 points.", "The Curie–Weiss temperature is much rougher than an ordering temperature, and can have the wrong sign where couplings compete.", "With the same couplings, quantum spins S would have mean-field and Curie–Weiss temperatures (S + 1)/S times as large as these classical ones.", "The model leaves out the spins' dipolar energy, which matters where they order at a few kelvin.", "The values leave out spin–orbit coupling.", "The remaining notes are on the crystal's structure and ground state.", "Without spin–orbit coupling, a narrow gap in r²SCAN+rVV10 of a compound of Sb, Te, Hg or Tl can be too wide as well as too narrow.", "r²SCAN+rVV10 can choose the wrong magnetic order, or give one to a crystal that really has none."], "caution": "Some of these results are doubtful; see the notes after them.", "structure": {"cell": {"a": 7.147, "c": 4.668}, "sites": [["Ag", "2a", 0, 0, 0], ["Gd", "2c", 0, 0.5, 0.1997], ["Te", "4e", 0.2029, 0.7029, 0.7136]], "relaxed_in": "r²SCAN+rVV10", "starting_structure": "a calculated one, made by putting other elements into a structure from the Materials Project or the Crystallography Open Database and relaxing it with the learned potential PET-OMat"}, "values": {"neel_temperature_K": null}, "ground_state": {"method": "r²SCAN+rVV10", "program": "dft", "energy_above_hull_meV_per_atom": 1, "magnetic_order": "antiferromagnetic"}, "notes_on_the_results": {"notes": ["The fit is too poor for any of the figures below to be given as a value. Such a misfit comes from couplings of more than two spins, from orbitals that are filled differently in different orders, or from longer couplings than could be fitted.", "They are fitted to E = −Σ J e·e over pairs of unit vectors, so a positive J favours parallel spins. There are 7 couplings, out to 9.0 Å, which take in those of longer bonds. Of the couplings, 2 are too small to tell from none, and taken as none. The model lacks a coupling between spins two steps apart along a row of neighbours, at 9.3 Å. The fit misses the energies by 0.09 meV per spin, where those energies span 1.5 meV per spin. The spins are Gd 7.0 μB, by the orders' net moments.", "The chief couplings in meV, each with the first atom's number of such neighbours and how their spins lie: Gd–Gd −0.51 (2 at 4.67 Å, opposed), −0.04 (4 at 5.39 Å, half opposed), +0.06 (4 at 5.78 Å, half opposed), −0.11 (4 at 7.15 Å, half opposed), +0.04 (8 at 8.54 Å, half opposed).", "All of one atom's couplings add up to: Gd +1.02 meV. In such a sum each counts as positive where it favours this order. In the model, parallel spins lie 1.1 meV per spin above this order, with the structure held.", "Cooled in UppASD, the model ends in a spiral or canted state, 0.37 meV per spin below this order. That gain is 41.9% of the cooled state's energy. In that state the Gd–Gd pairs at 7.15 Å that are parallel in this order have a mean cosine of −1.00, and the Gd–Gd pairs at 8.54 Å that are opposed in this order have a mean cosine of +1.00.", "In a classical Monte Carlo (UppASD) the cooled state orders at 4.6 K, against 6.8 K in mean field. That state isn't the collinear order that was calculated. The Curie–Weiss temperature is −4.3 K for these classical spins."]}, "run_times": {"this_property": ["r²SCAN+rVV10 single point, 12 runs (spin-polarised): from 14 s (32 atoms, 16 k-points) to 78 s (32 atoms, 15 k-points) on 16 vCPUs, summing to 6.5 min.", "r²SCAN+rVV10 single point, 10 runs (spin-polarised): from 32 s (8 atoms, 48 k-points) to 60 s (16 atoms, 36 k-points) on 4 vCPUs, summing to 8.3 min.", "UppASD, classical Heisenberg Monte Carlo temperature scan with the model's ground state (4 spins and 44 couplings per cell, supercells of some thousands of spins): 28 s on 16 vCPUs (AMD EPYC).", "Together these used 2.4 vCPU-hours."]}}